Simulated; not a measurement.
{"film": "CuAl", "face": "η₂-CuAl(001)", "precursor": "[Cu(Me-amd)]2", "co_reactants": ["Al(N(CH3)2)3", "H2"], "abbreviations": {"HMe-amd": "N,N'-dimethylacetamidine, C4H10N2", "Me-amd": "N,N'-dimethylacetamidinate, C4H9N2"}, "about": "A calculated cycle of thermal atomic layer deposition (ALD), in growth on one face of the film itself, so it says nothing of nucleation on another material. Its values are calculated, and use a measurement only where they say so. The precursor and the process may never have been tried, and volatility wasn't calculated. * marks an adsorbed species, (g) a gas and (s) a solid. Formulas show which atoms are joined, and no multiple bonds.", "caveat": "In rev-vdW-DF2's tests of this slab with Cl, CO and an adatom, a finer k-mesh than the energies' moved an energy of adsorption by up to 0.02 eV (1.6%), a wider cell (where the site was the same) by 0.01 eV (1.1%), and more held layers by 0.05 eV (3.6%), where the percentages are of those energies' mean size. The film is taken to be this form of the crystal, though it may grow in another, or be amorphous.", "series": ["Thermal ALD on η₂-CuAl(001) with Al(N(CH3)2)3 and then H2, in which the metal's precursor changes", "Thermal ALD on η₂-CuAl(001) from [Cu(Me-amd)]2, in which the co-reactant changes", "Thermal ALD from [Cu(Me-amd)]2 and Al(N(CH3)2)3 and then H2, in which the film or its face changes"], "conditions": "[Cu(Me-amd)]2 at 10 Pa for 2 s, then Al(N(CH3)2)3 at 100 Pa for 10 s, then H2 at 100 Pa for 10 s, each followed by 5 s in vacuum. Single Cu(Me-amd) units are in equilibrium with larger molecules, which are taken to land as such units with no barrier. Single Al(N(CH3)2)3 units are in equilibrium with larger molecules, which are taken to land as such units with no barrier.", "method": {"slab": "The slab was cut from the crystal at rev-vdW-DF2's lattice (a = 12.064, b = 4.085, c = 6.914 Å), and is 11.3 Å thick, with its lowest 70% of atoms held and Al and Cu outermost. That cell is monoclinic, with β = 124.9°. In rev-vdW-DF2 it had the lowest surface energy of 43 endings of 6 low-index faces that aren't polar, each in its smallest cell, at chemical potentials midway between those of the film's equilibria with its two neighbouring solids.", "dft": "Plane-wave PAW DFT in our DFT code. Each adsorbed fragment and each step was calculated alone on a slab about 11 to 14 Å wide. Learned potentials proposed poses and paths, and rev-vdW-DF2 gave the structures and the adsorbates' harmonic vibrations. r²SCAN+rVV10, optB88-vdW and RPBE are single points on those. optB88-vdW is close kin to rev-vdW-DF2, so their agreement shows little. RPBE has no dispersion, and can leave a molecule unbound on those structures, which acts as a false barrier to its landing, so its kinetics means little for bulky precursors.", "network": "The steps were listed by rule: the loss of each ligand, the scissions of small fragments, chosen transfers of H and of ligands, and the ways to volatile products. A step outside that list may be faster. A metal complex or silane that any of our cycles doses is taken only in the pose in which it lands, even where a step makes it on the face. Some have a form that is lower by 0.2 to about 2 eV, so such a step can be far too slow. A larger ligand breaks down only by the one or two routes that a rough search with the learned potential PET-MAD found easiest, and takes H in one order. That choice matters: for one Ru precursor, adding other cycles' carbon fragments cut the growth 7 to 600 times, and the precursor's own deposition thousands of times. The co-reactant by itself runs on all this cycle's steps, which depend on the precursor's ligands, so its own deposit, and whether growth counts as self-limited, can differ greatly between cycles on one face.", "rates": "Harmonic transition-state theory, on the adsorbates' own modes less a saddle's lowest, with those under 50 cm⁻¹ raised to that, and ideal gases with their full entropy. There's no tunnelling, and equivalent paths count once. Diffusion and a molecule's landing in its adsorbed state are assumed to have no barrier. An atom joins or leaves a solid, with no barrier, as a bare adatom. On a flat face a lone one usually lies well above the solid, so the last ligand may leave more easily at a real step or island. A metal atom can also do so with one of the face's O, as at a kink, and in a further run with one halogen. Either can give etching, which may or may not be real. Where DFT's layers of a compound film's own elements, or of Al or Zn, gather into islands, atoms also pass straight between those and the solids, which can speed etching as well as growth, though a step's values are a lone adatom's. Other atoms first have to leave theirs.", "simulation": "Our own mean-field rate equations, with 15 sites a nm² and nothing fitted to measurements, ran from the clean face for up to 100 cycles. Residues can go on building up for thousands, so even a growth that isn't marked as still changing may later fall, or stop. By-products never return, one with a metal, Si or B but no C or H leaves no faster than its vapour pressure in that functional allows (where it isn't also a reactant, and the calculated solids and 100 Pa of O2 can make it up; RPBE's is often many powers of ten above the others', and can give false etching), and the face keeps its structure. In a cycle, residues stay on top and block the face, and a solid that their chemical potentials favour is only noted. The precursor was also run by itself, on the steps that all its cycles on this face share, and once more with its metal's carbides, nitrides, oxides and phosphides free to grow and one atomic layer of the film within reach. Any carbon of its own can also become graphite, with no barrier, in a third such run, and in no other. In those three its own O, and its N except on a nitride, are crowded as its other fragments are. No other solid has a surface of its own, so the model can miss the growth of an oxide that ends a real window. The cycles ended sooner only where they repeated exactly, or were very slow to integrate. Any others are marked as still changing if their deposit varied by over 5% plus 0.005 atoms a nm² in the last 30, unless they swing. A swing's mean can depend on the time steps. The metal and each calculated compound of the film's two elements can grow, with no barrier to nucleation or to mixing, though a bare metal atom reaches a compound only through its pure solid, and one atomic layer of the earlier film can react in each cycle, or in the whole of a reactant's run by itself. Many windows rest on that depth. Bare foreign adatoms that are under 1e-20 a site name no solid, unless the face also holds islands of them, or bare carbon chains.", "crowding": "A fragment's binding weakens as in DFT's layers of it, or of one with the same two or more atoms other than H, and steeply beyond the densest, which a small cell can make too sharp for a large ligand. Any other, and NH3, is raised by the layer's spreading pressure times its van der Waals footprint, and if it's volatile by at most its binding. Any attraction in DFT's layers is left out, unless single atoms gather into islands. A gas with a calculated vapour pressure counts as volatile above 1e-4 Pa, a sharp switch that can itself start or stop the growth. Only this cycle's own layers lend their curves, so another cycle on this face may crowd the same fragment differently. A molecule that may lie on top of the layer takes almost no room, so one that evaporates slowly can pile up past a layer. A metal complex's saddle is raised as its reactants are, and any other by the mean of its two sides. There are no hydrogen bonds between unlike species, so NH3 and H2O are hindered too much. In 5678 of our rev-vdW-DF2 calculations of a fragment or a saddle in a layer of another, made after this rule was chosen, the mean rise was 0.52 eV, and 0.80 eV by this rule, whose mean error was 0.50 eV (77% of the rises' mean size). 40% of those layers were of O, CO, Cl or F, and 75% on pure metals. A full layer can jam, since a step's products need their whole size in it, which can give a false lack of growth. Growth can be very sensitive to those sizes: making one residue 7% smaller cut one cycle's a hundredfold, and giving fragments that differ only in H their own sizes, in place of one, moved some onsets by over 200 K, in several functionals alike. The model also assumes that H crowds only H, that bare metal atoms crowd only each other, that a co-reactant's own O, N, halogen, Si, B, Al or Zn species crowd only each other (but for O beside a halide or oxide precursor), and that all the rest crowd each other. In DFT's layers those groups do crowd each other. The assumption stands in for a real layer's defects and for reactions on top of it, so the groups' amounts can add up to more than a real face holds. One further run has a single group. Where a layer was calculated in two cells, and its lone fragment binds more strongly in the wider one than in the narrower, that gain is left out, as is any smaller repulsion."}, "checks_against_measurements": ["This model missed our pass mark against published processes (70% of each outcome right, and temperatures within 50 K, better than guessing their median and 75% in order). So did an earlier version, whose cases guided its changes. It ran at its own doses, on flat faces, and is fitted to no case, but wasn't built blind to any. Growth counted, self-limited or not, at any temperature that the paper tried, unless one foreign solid stayed favoured. The figures are rev-vdW-DF2's. Its new cases are too few for a pass. Of 6 processes that grew the metal, it grew it in 3, but all of those are just old cases with one more dose. In 6 that grew an oxide or a nitride, it grew no metal, but nothing else either. For 7 precursors, its temperatures of decomposition were a mean 219 K from the published ones (42% of the absolute temperature; +162 K with its sign), or 120 K (23%; +40 K) if their carbon can become graphite, against 85 K for guessing their median. Many of the published ones are only upper bounds, and one is disputed. On the old cases, which are no test of the changes, it grew the metal in 19 of the 24 that did (RPBE in 4, and rev-vdW-DF2 in 2 if every adsorbate crowds every other), and wrongly in 3 of the 11 that didn't. It was off by 78 K (16%; +58 K) in 18 lowest reported temperatures of growth, against 47 K for guessing, and by 267 K (50%; +255 K) in 8 of decomposition, or 126 K (24%; +37 K) with graphite, against 86 K. Temperatures outside 50 to 650 °C count as those ends, and without graphite 9 of the 15 precursors didn't decompose below 650 °C. Most of the processes that grew the metal burn the ligands of Ru, Rh or Ir, and none confirms the model's growth from a chloride, or of a silicide or an aluminide.", "The model also missed our pass mark on published processes for Co, Cu, Ni, Pt, W and four nitrides, with no silicide or aluminide among them. They were listed beforehand, but the model was then changed after runs on closely related cycles, and a few weren't calculated. In rev-vdW-DF2 it grew the metal in 13 of 15 that did (7 if every adsorbate crowds every other, and 4 in RPBE), though two of those were only a Cu precursor's own decomposition. The count stayed at 13 until more of nitrogen's steps were added, which made it 14, but that came after these results had been seen, so the gain is no test. It grew the metal in just 2 of 12 more that had been set aside as poorer tests. It grew a conducting nitride in 2 of 10 that did, and only from 450 °C. Of 28 that gave an oxide, another nitride or nothing, it wrongly grew the conductor in 11 (4 with that crowding), and nothing in 14. With O₂ or O₃ as the only co-reactant, all 12 processes of Co, Cu, Ni and W really gave oxides, but it gave the metal in 7. It was off by a mean 122 K (23% of the absolute temperature; +89 K with its sign) in 11 lowest reported temperatures of growth, most of all on the nitrides, against 79 K for guessing their median. In 11 temperatures of decomposition, many only bounds and none on Cu or Ni, it was off by 264 K (51%; +264 K), or 135 K (26%; +84 K) with graphite, against 66 K. Those figures count as 650 °C the 2 that didn't grow below that, and the 7 that didn't decompose (1 with graphite).", "Against the tabulated enthalpies of 26 whole reactions of 12 precursors (halides, carbonyls and RuO₄), for each molecule of precursor, the mean absolute error was 1.57 eV (47% of the mean size) in rev-vdW-DF2, 1.59 (47%) in r²SCAN+rVV10, 1.94 (57%) in optB88-vdW and 1.76 (52%) in RPBE. Every one was too far uphill in every method, so the methods' spread doesn't show this error. VASP repeated three of them in all but RPBE, and was a further 0.05 to 0.36 eV uphill (2% to 13% of the error). In rev-vdW-DF2, 93 differences between them of over 0.3 eV (5.1 on average) were 15% off, and 95% had the right sign. So rev-vdW-DF2 missed our pass mark (0.5 eV and 15%). For 3 that burn two precursors' ligands, the mean absolute error was 5.53 eV (8.9% of the mean size) in rev-vdW-DF2, 4.46 (7.1%) in r²SCAN+rVV10, 5.67 (9.1%) in optB88-vdW and 4.88 (7.8%) in RPBE. So rev-vdW-DF2 missed our pass mark (the same).", "Against 15 barriers of small molecules on Ru, Rh, Ir and NiAl, derived from measurements (three are those of functionals that match molecular beams, one of them RPBE), the mean absolute error was 0.41 eV (46% of the mean size) in rev-vdW-DF2, 0.50 (55%) in r²SCAN+rVV10, 0.35 (39%) in optB88-vdW and 0.16 (18%) in RPBE. On average rev-vdW-DF2 put the 7 from the gas 0.56 eV (77%) too low, the 5 splittings on the surface 0.29 eV (31%) too low and the 3 recombinations 0.28 eV (22%) too high. In rev-vdW-DF2, 29 differences between them of over 0.2 eV (0.87 on average) were 58% off, and 86% had the right sign. So rev-vdW-DF2 missed our pass mark (0.2 eV and 25%, with differences under 50% off and 85% right in sign). RPBE met it. Trends between faces are barely tested. No measured case had a halogen, a precursor or a large ligand, or was on Mo or a silicide.", "Against 9 binding energies of H, O and small molecules on Ru, Rh and Ir, derived from measurements, the mean absolute error was 0.33 eV (29% of the mean size) in rev-vdW-DF2, 0.49 (43%) in r²SCAN+rVV10, 0.33 (29%) in optB88-vdW and 0.29 (25%) in RPBE. In rev-vdW-DF2, all of them were too strong. RPBE's error is mostly that of NH₃ and two alkanes, which it binds too weakly or not at all. In rev-vdW-DF2, 7 differences between them of over 0.2 eV (0.61 on average) were 25% off, and 100% had the right sign. So rev-vdW-DF2 missed our pass mark (0.2 eV and 25%, with differences under 50% off and 85% right in sign). Trends between faces are barely tested. No measured case had a halogen, a precursor or a large ligand, or was on Mo or a compound."], "this_network": {"fragments": 73, "steps": {"with a saddle": 108}, "layers": 15}, "how_steps_are_given": "Each functional's list is the reaction energy and the barrier (electronic, in eV), and log10 of the rate constant per second at 200, 300 and 400 °C. All are for the bare face, and count from reactants that lie apart, so crowding changes them. A rate is the constant times each reactant's coverage, and a landing's is for one site at its dose's pressure. The bonds and the prefactor are rev-vdW-DF2's, and the prefactor goes with the electronic barrier at 300 °C. The lists of fastest steps rank only scissions, chosen transfers and desorption, and not additions or most other reverse steps, which may be faster.", "cycle": {"simulation": "rev-vdW-DF2's at 75 °C", "outcome": "self-limited growth, off the film's composition", "its last cycle's balance for each Cu atom, to two figures, without traces but with side reactions, which an endless supply of gas can make huge": "0.5 [Al(N(CH3)2)3]2(g) + 0.5 [Cu(Me-amd)]2(g) → Cu(s) + Al(N(CH3)2)2(Me-amd)(g) + CH3NCH2(g) + 0.5 H2(g)", "doubt": "For its gases to leave at 75 °C, the model's crowding has to weaken their binding: Al(N(CH3)2)2(Me-amd)'s by at least 1.3 eV. On a real face they may stay, or react in another way.", "route": "One closed route along that cycle's net flows, for one unit of Cu. Others run beside it, so its net reaction needn't be the balance. On balance this route takes up no H2.", "net": {"reaction": "1/2 [Al(N(CH3)2)3]2(g) + 1/2 [Cu(Me-amd)]2(g) → Cu(s) + Al(N(CH3)2)2(Me-amd)(g) + CH3NCH2(g) + 1/2 H2(g)", "electronic energy, and free energy at 200, 300 and 400 °C with each gas at 1 bar, in eV": {"rev-vdW-DF2": [0.55, -1.0, -1.28, -1.56], "r²SCAN+rVV10": [0.57, -0.98, -1.26, -1.54], "optB88-vdW": [0.63, -0.92, -1.2, -1.48], "RPBE": [0.0, -1.55, -1.83, -2.11]}, "agreement": "The functionals agree on the sign at 300 °C, where they differ by up to 0.63 eV, or 45% of its mean size.", "by_other_methods": {"about": "Enthalpy at 298 K, partly from measurement. The gases and the solid's free atoms are in each method, in Gaussians, with rev-vdW-DF2's vibrations. The atoms condense by their elements' measured enthalpies of sublimation (CRC Handbook, 2000), and a compound forms from its elements in rev-vdW-DF2. It has no spin–orbit coupling, whose lowering of a heavy atom would put deposition further downhill. No rate or simulation uses it. Against the tabulated enthalpies of 12 reductions of gaseous halides and oxides by H₂, the mean absolute error was 0.46 eV (20% of the mean size) in ωB97M-V, 0.55 (23%) in ωB97M(2) and 0.35 (15%) in CCSD(T). So ωB97M-V missed our pass mark (0.5 eV and 15%). On the 26 reactions by which the slabs' methods were checked, the mean absolute error was 0.72 eV (21% of the mean size) in ωB97M-V, 0.85 (25%) in ωB97M(2) and 0.32 (9.4%) in CCSD(T). On the 3 that burn ligands, the mean absolute error was 1.68 eV (2.7% of the mean size) in ωB97M-V, 1.68 (2.7%) in ωB97M(2) and 0.32 (2.1%) in CCSD(T) (on the 1 that gave a value). No scored case had Rh or Ir.", "enthalpy_at_25_°C_eV": {"ωB97M-V": 0.53, "ωB97M(2)": 0.87}}}, "doses": [{"dose": "[Cu(Me-amd)]2", "sum": "1/2 [Cu(Me-amd)]2(g) + AlH(N(CH3)2)2* → Cu(s) + Al(N(CH3)2)2(Me-amd)(g) + 1/2 H2(g)", "steps": [{"step": "AlH(N(CH3)2)2* → Al(N(CH3)2)2* + H*", "rev-vdW-DF2": [0.25, 0.73, 6.1, 7.4, 8.3], "r²SCAN+rVV10": [0.44, 0.86, 4.7, 6.2, 7.3], "optB88-vdW": [0.19, 0.75, 5.9, 7.3, 8.2], "RPBE": [0.29, 0.77, 5.7, 7.1, 8.0], "bonds_at_the_saddle": "Al–H 3.09 Å", "log10_prefactor": 13.8}, {"step": "[Cu(Me-amd)]2(g) → 2 Cu(Me-amd)*", "times": "1/2", "rev-vdW-DF2": [-4.49, 0.0, 3.7, 3.6, 3.6], "r²SCAN+rVV10": [-4.95, 0.0, 3.7, 3.6, 3.6], "optB88-vdW": [-4.64, 0.0, 3.7, 3.6, 3.6], "RPBE": [-2.26, 0.0, 3.7, 3.6, 3.6]}, {"step": "Cu(Me-amd)* → Cu* + Me-amd*", "rev-vdW-DF2": [-0.32, 0.45, 7.9, 8.8, 9.4], "r²SCAN+rVV10": [-0.12, 0.68, 5.6, 6.8, 7.7], "optB88-vdW": [-0.41, 0.37, 8.8, 9.5, 10.0], "RPBE": [-0.51, 0.34, 9.2, 9.8, 10.2], "bonds_at_the_saddle": "Cu–N 3.02 Å", "log10_prefactor": 12.8}, {"step": "Al(N(CH3)2)2* + Me-amd* → Al(N(CH3)2)2(Me-amd)*", "rev-vdW-DF2": [0.64, 1.51, -1.9, 0.9, 2.8], "r²SCAN+rVV10": [0.58, 1.57, -2.6, 0.3, 2.3], "optB88-vdW": [0.64, 1.49, -1.7, 1.0, 2.9], "RPBE": [0.73, 1.52, -2.0, 0.8, 2.7], "bonds_at_the_saddle": "Al–N 2.69 Å", "log10_prefactor": 14.1}, {"step": "Al(N(CH3)2)2(Me-amd)* → Al(N(CH3)2)2(Me-amd)(g)", "rev-vdW-DF2": [3.05, 3.05, -8.4, -3.0, 0.8], "r²SCAN+rVV10": [3.36, 3.36, -11.7, -5.7, -1.5], "optB88-vdW": [3.19, 3.19, -9.9, -4.2, -0.2], "RPBE": [0.88, 0.88, 13.0, 13.1, 13.1], "log10_prefactor": 23.9}, {"step": "2 H* → H2*", "times": "1/2", "rev-vdW-DF2": [0.36, 0.85, 4.6, 6.1, 7.2], "r²SCAN+rVV10": [0.34, 0.98, 3.3, 5.0, 6.2], "optB88-vdW": [0.46, 0.93, 3.8, 5.4, 6.6], "RPBE": [0.26, 0.89, 4.3, 5.8, 6.9], "bonds_at_the_saddle": "H–H 0.97 Å", "log10_prefactor": 13.6}, {"step": "H2* → H2(g)", "times": "1/2", "rev-vdW-DF2": [0.05, 0.05, 12.0, 12.0, 11.9], "r²SCAN+rVV10": [0.05, 0.05, 12.1, 12.0, 11.9], "optB88-vdW": [0.06, 0.06, 11.9, 11.9, 11.8], "RPBE": [-0.01, 0.0, 12.7, 12.5, 12.4], "log10_prefactor": 12.4}, {"step": "Cu* → Cu(s)", "reaction_energy_eV": {"rev-vdW-DF2": -0.56, "r²SCAN+rVV10": -0.84, "optB88-vdW": -0.5, "RPBE": -0.47}}]}, {"dose": "Al(N(CH3)2)3", "sum": "1/2 [Al(N(CH3)2)3]2(g) → AlH(N(CH3)2)2* + CH3NCH2(g)", "steps": [{"step": "[Al(N(CH3)2)3]2(g) → 2 Al(N(CH3)2)3*", "times": "1/2", "rev-vdW-DF2": [-4.14, 0.0, 4.7, 4.6, 4.3], "r²SCAN+rVV10": [-4.46, 0.0, 4.7, 4.6, 4.5], "optB88-vdW": [-4.27, 0.0, 4.7, 4.6, 4.5], "RPBE": [-1.81, 0.0, -0.3, -1.7, -2.7]}, {"step": "Al(N(CH3)2)3* → Al(N(CH3)2)2* + N(CH3)2*", "rev-vdW-DF2": [-0.33, 0.92, 4.0, 5.6, 6.8], "r²SCAN+rVV10": [-0.21, 1.09, 2.2, 4.2, 5.6], "optB88-vdW": [-0.31, 0.91, 4.0, 5.7, 6.9], "RPBE": [-0.16, 0.78, 5.5, 6.9, 7.9], "bonds_at_the_saddle": "Al–N 3.56 Å", "log10_prefactor": 13.7}, {"step": "N(CH3)2* → CH3NCH2* + H*", "rev-vdW-DF2": [0.13, 0.82, 5.5, 6.9, 7.8], "r²SCAN+rVV10": [0.24, 0.82, 5.6, 6.9, 7.9], "optB88-vdW": [0.02, 0.81, 5.7, 7.0, 8.0], "RPBE": [0.24, 0.82, 5.6, 6.9, 7.9], "bonds_at_the_saddle": "C–H 1.97 Å", "log10_prefactor": 14.1}, {"step": "Al(N(CH3)2)2* + H* → AlH(N(CH3)2)2*", "rev-vdW-DF2": [-0.25, 0.48, 8.2, 9.1, 9.7], "r²SCAN+rVV10": [-0.44, 0.43, 8.8, 9.5, 10.1], "optB88-vdW": [-0.19, 0.56, 7.4, 8.4, 9.1], "RPBE": [-0.29, 0.48, 8.2, 9.1, 9.7], "bonds_at_the_saddle": "Al–H 3.09 Å", "log10_prefactor": 13.3}, {"step": "CH3NCH2* → CH3NCH2(g)", "rev-vdW-DF2": [2.05, 2.05, -3.1, 0.5, 3.1], "r²SCAN+rVV10": [2.06, 2.06, -3.2, 0.5, 3.1], "optB88-vdW": [2.19, 2.19, -4.5, -0.6, 2.1], "RPBE": [1.2, 1.2, 6.0, 8.0, 9.5], "log10_prefactor": 18.6}]}]}, "competing_reactions": {"fastest_steps_of_each_reactant_and_ligand": {"Cu(Me-amd)*": [{"step": "Cu(Me-amd)* → Cu* + Me-amd*", "values": "as above"}, {"step": "Cu(Me-amd)* → Cu(CH3NC(CH3)NCH2)* + H*", "rev-vdW-DF2": [0.0, 1.53, -1.8, 0.8, 2.6], "r²SCAN+rVV10": [0.11, 1.62, -2.7, 0.0, 2.0], "optB88-vdW": [-0.08, 1.48, -1.2, 1.3, 3.0], "RPBE": [0.13, 1.39, -0.3, 2.0, 3.7], "bonds_at_the_saddle": "C–H 2.39 Å", "log10_prefactor": 14.3}, {"step": "Cu(Me-amd)* + H* → Cu* + HMe-amd*", "note": "Its top is the highest of several saddles.", "rev-vdW-DF2": [0.13, 1.39, -3.3, -0.6, 1.3], "r²SCAN+rVV10": [0.39, 1.58, -5.3, -2.3, -0.1], "optB88-vdW": [0.08, 1.46, -4.1, -1.2, 0.8], "RPBE": [0.16, 1.42, -3.6, -0.8, 1.1], "bonds_at_the_saddle": "Cu–N 2.35 Å, N–H 1.08 Å", "log10_prefactor": 11.7}, {"step": "Cu(Me-amd)* → Cu(Me-amd)(g)", "rev-vdW-DF2": [4.51, 4.51, -26.9, -18.8, -13.1], "r²SCAN+rVV10": [4.96, 4.96, -31.8, -22.8, -16.5], "optB88-vdW": [4.6, 4.6, -27.9, -19.6, -13.8], "RPBE": [3.09, 3.09, -11.8, -6.3, -2.4], "log10_prefactor": 20.9}], "Al(N(CH3)2)3*": [{"step": "Al(N(CH3)2)3* → Al(N(CH3)2)2* + N(CH3)2*", "values": "as above"}, {"step": "Al(N(CH3)2)3* → Al(N(CH3)2)3(g)", "rev-vdW-DF2": [3.02, 3.02, -12.4, -6.9, -3.1], "r²SCAN+rVV10": [3.28, 3.28, -15.2, -9.3, -5.1], "optB88-vdW": [3.15, 3.15, -13.8, -8.1, -4.1], "RPBE": [1.33, 1.33, 5.6, 7.9, 9.5], "log10_prefactor": 19.6}], "H2*": [{"step": "H2* → H2(g)", "values": "as above"}, {"step": "H2* → 2 H*", "rev-vdW-DF2": [-0.36, 0.49, 6.2, 6.9, 7.3], "r²SCAN+rVV10": [-0.34, 0.64, 4.6, 5.6, 6.2], "optB88-vdW": [-0.46, 0.47, 6.5, 7.1, 7.5], "RPBE": [-0.26, 0.63, 4.7, 5.7, 6.3], "bonds_at_the_saddle": "H–H 0.97 Å", "log10_prefactor": 11.2}], "Me-amd*": [{"step": "Me-amd* → CH3CNCH3* + CH3N*", "rev-vdW-DF2": [0.45, 1.28, 0.0, 2.2, 3.8], "r²SCAN+rVV10": [0.7, 1.46, -1.9, 0.6, 2.4], "optB88-vdW": [0.3, 1.21, 0.7, 2.8, 4.3], "RPBE": [0.44, 1.55, -2.9, -0.2, 1.8], "bonds_at_the_saddle": "N–C 2.02 Å", "log10_prefactor": 13.4}, {"step": "Me-amd* → CH3NC(CH3)NCH2* + H*", "rev-vdW-DF2": [0.19, 1.68, -3.4, -0.6, 1.3], "r²SCAN+rVV10": [0.35, 1.77, -4.4, -1.4, 0.7], "optB88-vdW": [0.09, 1.75, -4.2, -1.2, 0.8], "RPBE": [0.31, 1.86, -5.3, -2.2, 0.0], "bonds_at_the_saddle": "C–H 1.61 Å", "log10_prefactor": 14.1}], "N(CH3)2*": [{"step": "N(CH3)2* → CH3NCH2* + H*", "values": "as above"}]}, "the_precursor_alone": {"about": "One dose and purge of the precursor on the clean face at 400 °C, in rev-vdW-DF2's simulation.", "gases_given_off_less_taken_up_per_nm2": {"HCN(g)": 600, "CH3CHNCH3(g)": 580, "H2(g)": 380, "[Cu(Me-amd)]2(g)": -380, "CH3NC(CH3)NCH2(g)": 150, "HMe-amd(g)": 20, "CH3NCCH2(g)": 14}, "left_on_each_nm2": {"Cu*": 8.2, "CHCN*": 2.5, "C*": 1.4, "C2*": 0.15}, "one_of_its_routes": "[Cu(Me-amd)]2(g) → 2 Cu(s) + 2 CH3CHNCH3(g) + 2 HCN(g) + H2(g)", "steps": [{"step": "[Cu(Me-amd)]2(g) → 2 Cu(Me-amd)*", "values": "as above"}, {"step": "Cu(Me-amd)* → Cu* + Me-amd*", "times": "2", "values": "as above"}, {"step": "Me-amd* → CH3CNCH3* + CH3N*", "times": "2", "values": "as above"}, {"step": "CH3N* → CH2N* + H*", "times": "2", "rev-vdW-DF2": [0.23, 0.37, 9.6, 10.1, 10.4], "r²SCAN+rVV10": [0.25, 0.38, 9.5, 10.0, 10.4], "optB88-vdW": [0.18, 0.36, 9.7, 10.2, 10.5], "RPBE": [0.18, 0.45, 8.8, 9.4, 9.9], "bonds_at_the_saddle": "C–H 1.73 Å", "log10_prefactor": 13.3}, {"step": "CH2N* → HCN* + H*", "times": "2", "rev-vdW-DF2": [0.61, 1.25, 1.4, 3.4, 4.8], "r²SCAN+rVV10": [0.72, 1.42, -0.4, 2.0, 3.6], "optB88-vdW": [0.51, 1.23, 1.6, 3.6, 5.0], "RPBE": [0.66, 1.38, 0.0, 2.3, 3.9], "bonds_at_the_saddle": "C–H 1.53 Å", "log10_prefactor": 14.4}, {"step": "CH3CNCH3* + H* → CH3CHNCH3*", "times": "2", "rev-vdW-DF2": [-0.15, 0.35, 8.7, 9.3, 9.7], "r²SCAN+rVV10": [-0.1, 0.39, 8.3, 9.0, 9.4], "optB88-vdW": [-0.11, 0.4, 8.2, 8.9, 9.3], "RPBE": [0.02, 0.44, 7.7, 8.5, 9.0], "bonds_at_the_saddle": "C–H 1.58 Å", "log10_prefactor": 12.4}, {"step": "CH3CHNCH3* → CH3CHNCH3(g)", "times": "2", "rev-vdW-DF2": [1.81, 1.81, -0.2, 3.0, 5.3], "r²SCAN+rVV10": [1.8, 1.8, -0.1, 3.1, 5.3], "optB88-vdW": [1.96, 1.96, -1.8, 1.7, 4.1], "RPBE": [0.78, 0.78, 10.7, 12.0, 12.9], "log10_prefactor": 18.9}, {"step": "HCN* → HCN(g)", "times": "2", "rev-vdW-DF2": [1.39, 1.39, 2.2, 4.6, 6.4], "r²SCAN+rVV10": [1.35, 1.35, 2.6, 5.0, 6.7], "optB88-vdW": [1.5, 1.5, 1.0, 3.7, 5.6], "RPBE": [0.89, 0.89, 7.5, 9.0, 10.1], "log10_prefactor": 16.9}, {"step": "2 H* → H2*", "values": "as above"}, {"step": "H2* → H2(g)", "values": "as above"}, {"step": "Cu* → Cu(s)", "times": "2", "values": "as above"}]}, "by_thermodynamics": {"about": "Each reactant's most favourable overall reaction by itself or with the film, whatever its rate, among the calculated solids and this network's gases, by rev-vdW-DF2's free energy at 300 °C.", "[Cu(Me-amd)]2": {"reaction": "86/5 CuAl(s) + [Cu(Me-amd)]2(g) → 32/15 Cu9Al4(s) + 7/6 Al4C3(s) + 4 AlN(s) + 9/2 CH4(g)", "electronic energy, and free energy at 200, 300 and 400 °C with each gas at 1 bar, in eV": {"rev-vdW-DF2": [-15.79, -17.85, -18.17, -18.5], "r²SCAN+rVV10": [-17.52, -19.59, -19.9, -20.24], "optB88-vdW": [-17.01, -19.07, -19.39, -19.72], "RPBE": [-13.17, -15.23, -15.55, -15.88]}, "agreement": "The functionals agree on the sign at 300 °C, where they differ by up to 4.35 eV, or 24% of its mean size."}, "Al(N(CH3)2)3": {"reaction": "72/5 CuAl(s) + [Al(N(CH3)2)3]2(g) → 8/5 Cu9Al4(s) + Al4C3(s) + 6 AlN(s) + 9 CH4(g)", "electronic energy, and free energy at 200, 300 and 400 °C with each gas at 1 bar, in eV": {"rev-vdW-DF2": [-17.94, -23.33, -24.26, -25.19], "r²SCAN+rVV10": [-19.57, -24.96, -25.89, -26.82], "optB88-vdW": [-19.13, -24.52, -25.45, -26.38], "RPBE": [-16.71, -22.1, -23.03, -23.96]}, "agreement": "The functionals agree on the sign at 300 °C, where they differ by up to 2.86 eV, or 12% of its mean size."}, "H2": "none"}, "decomposition_in_the_gas": {"method": "Single points in Gaussian bases in our DFT code, on PBE0-D3(BJ) structures, for the single steps that a search with the learned potential OrbMol-v2 found likeliest. Saddles have transition-state theory's rates, and bonds that break without one a ceiling, from rejoining at every collision. The rates are for 10 Pa of the vapour in 100 Pa of N2, and are forward ones alone, so less is lost where the products rejoin. Surfaces, chains and routes of several steps aren't counted, and can be far faster. Against 5 measured rates of silanes' and aluminium alkyls' eliminations at high pressure, the rates were off by a mean factor of 18.1 in ωB97M-V, 19.8 in PBE0-D3(BJ) and 86.0 in r²SCAN-D4. As free-energy barriers, in ωB97M-V, 8 differences between them of over 0.2 eV (0.68 on average) were 29% off, and 100% had the right sign. So ωB97M-V missed our pass mark (tenfold, with differences under 50% off and 85% right in sign). No transition metal's rate was checked, nor the slowing at low pressure. These rates aren't in the simulation.", "[Cu(Me-amd)]2": {"fastest_at_400_°C": "Cu(Me-amd) → CuH + CH3NC(CH3)NCH2", "doubts": ["These are the rates of the route through single Cu(Me-amd) alone, and neither the vapour's rate nor a ceiling on it: at 300 °C it's mostly oligomers, which may decompose far faster by themselves."], "log10 of the calculated channels' forward rate per second at 200, 300 and 400 °C": {"ωB97M-V": [-14.0, -7.5, -3.3], "PBE0-D3(BJ)": [-16.1, -9.0, -4.3], "r²SCAN-D4": [-18.1, -10.8, -6.0], "ωB97M(2)": [-18.1, -10.6, -5.7], "CCSD(T)": [-17.8, -10.3, -5.5]}, "notes_on_the_results": {"doubts": ["The splitting of Cu2(Me-amd)2 isn't counted as decomposition. In ωB97M-V, under 0.1% of the formula units in 10 Pa are single Cu(Me-amd) at 100 °C, and under 0.1% at 400 °C. The total lacks their reactions with each other, and the oligomers' own channels."]}}, "Al(N(CH3)2)3": {"fastest_at_400_°C": "Al(N(CH3)2)3 → AlH(N(CH3)2)2 + CH3NCH2", "doubts": ["These are the rates of the route through single Al(N(CH3)2)3 alone, and neither the vapour's rate nor a ceiling on it: at 300 °C it's mostly oligomers, which may decompose far faster by themselves.", "Some of these results are doubtful; see the notes after them."], "log10 of the calculated channels' forward rate per second at 200, 300 and 400 °C": {"ωB97M-V": [-10.5, -5.0, -1.2], "PBE0-D3(BJ)": [-9.6, -4.3, -0.5], "r²SCAN-D4": [-8.3, -3.2, 0.4], "ωB97M(2)": [-10.5, -5.0, -1.2], "CCSD(T)": [-10.8, -5.3, -1.4]}, "notes_on_the_results": {"doubts": ["The splitting of Al2(N(CH3)2)6 isn't counted as decomposition. In ωB97M-V, under 0.1% of the formula units in 10 Pa are single Al(N(CH3)2)3 at 100 °C, and 16.8% at 400 °C. The total lacks their reactions with each other, and the oligomers' own channels."]}}, "H2": {"fastest_at_400_°C": "H2 → 2 H", "log10 of a ceiling on the calculated channels' forward rate per second at 200, 300 and 400 °C": {"ωB97M-V": [-39.8, -31.6, -25.8], "PBE0-D3(BJ)": [-38.0, -30.1, -24.5], "r²SCAN-D4": [-39.4, -31.3, -25.6], "ωB97M(2)": [-39.8, -31.6, -25.8], "CCSD(T)": [-40.2, -31.9, -26.1]}}}}, "simulated_growth": {"about": "Simulated every 25 °C. Growth is the metal's atoms a nm² in the last cycle, and counts from 0.15. It's unlimited, as in chemical vapour deposition, if it's over 30 or if a dose of the precursor by itself still deposits over a quarter as much after 200 to 1,900 s of it, on the shared steps, which lack any traps or routes that this cycle's add. That deposit may then still be changing, by tenfold or more. What one reactant deposits otherwise is named at about that share, and etching is a net loss of the metal. Such rates assume an endless supply of gas. Self-limited growth needn't be saturated, since the cycle may clear the residues that stop a reactant by itself. A window is where growth is self-limited, the metal's share of the deposit is within 9 at.% of the film's, the precursor doesn't go on depositing with its residues, and no foreign solid is named. One is named only if it's favoured at the end of every dose (in unlimited growth, of the precursor's), among the elements and the incomplete set of compounds, nearly all binary, that were calculated. The face also has to hold over one atom a nm² of each of its foreign elements, even if only in whole ligands, so a solid may be favoured within a window too. Of several, the one that gains most for each of its atoms is named, though another may be more stable. Where the cycles swing, and no solid passes that test in all of them, one that passes it in over half of them is named. All four functionals put every checked deposition from a halide, a carbonyl or RuO4 too far uphill, by about half of its enthalpy's mean size, so a lack of growth, or etching, may be false even where they agree.", "doubt": "Any metal from the precursor by itself grows at this compound face's rates, though it would soon cover the face, so such growth may be false. As the precursor lands, a ligand already lets go of much of its hold on the metal, so its binding includes that, and its first barriers aren't those of the whole molecule. Whether a search finds such a form is partly chance, and can make similar precursors' binding differ by over 2 eV. The precursor's carbon has no sink in the model's main runs, so any that stays shuts the face, and limits the growth by assumption. A lack of deposition by the precursor alone, or a window's upper end, is therefore no sign that it's stable. In the other limit, if its carbon can also become graphite with no barrier, which may be too easy, the precursor alone first goes on depositing at 225 °C in rev-vdW-DF2. Only bare C atoms and chains become graphite, so any other fragments can jam the face, and delay that by over 100 K. In rev-vdW-DF2 at 150 and 275 to 400 °C a dose converts or removes nearly all of the main solid in the one layer within reach, so with a deeper reach it might go on.", "rev-vdW-DF2": {"outcomes": {"50 to 75 °C": "self-limited growth, off the film's composition", "100 °C": "self-limited growth, off the film's composition, with solid AlN favoured", "125 °C": "growth, off the film's composition, with solid AlN favoured; the co-reactant by itself, from the clean face, goes on depositing its own metal", "150 °C": "growth, off the film's composition, with solid AlN favoured; a dose converts or removes nearly all of the main solid within reach, so the amounts may depend on that assumed depth; the co-reactant by itself, from the clean face, goes on depositing its own metal", "175 to 250 °C": "the cycles deposit an excess of the co-reactant's metal, off the film's composition, with solid AlN favoured; the co-reactant by itself, from the clean face, goes on depositing its own metal", "275 to 300 °C": "the cycles deposit an excess of the co-reactant's metal, off the film's composition, with solid AlN favoured; a dose converts or removes nearly all of the main solid within reach, so the amounts may depend on that assumed depth; the co-reactant by itself, from the clean face, goes on depositing its own metal", "325 to 600 °C": "unlimited growth, off the film's composition, with solid C favoured; a dose converts or removes nearly all of the main solid within reach, so the amounts may depend on that assumed depth; the co-reactant by itself, from the clean face, goes on depositing its own metal", "625 °C": "the equations couldn't be integrated", "650 °C": "unlimited growth, off the film's composition, with solid C favoured; the co-reactant by itself, from the clean face, goes on depositing its own metal"}, "°C": [100, 150, 200, 250, 300, 350, 400], "Cu in a cycle": [2.7, 4.9, 3.1, 4.0, 15, 100, 650], "Al in a cycle": [0.068, 30, 970, 17000, 170000, 1200000, 5600000], "Cu from the precursor alone, with no sink for its carbon": [0, 0, 0.07, 0.029, 0.022, 0.36, 24], "Cu from the precursor alone, if its residues can form solids, and its carbon graphite, with no barrier": [0, 0, 0.07, 0.03, 0.022, 0.26, 34], "atoms from Al(N(CH3)2)3 alone, in one dose after a long exposure of the clean face": [0.46, 34, 1100, 17000, 180000, 1200000, 5600000], "where_the_layer_swings_from_cycle_to_cycle_so_that_the_last_ones'_mean_is_given": "125 °C", "C left in broken ligands by its first dose": [0, 0, 0.0057, 9.6, 8.3, 7.5, 6.7]}, "r²SCAN+rVV10": {"outcomes": {"50 °C": "no growth of CuAl", "75 to 175 °C": "self-limited growth, off the film's composition, with solid AlN favoured", "200 to 225 °C": "growth, off the film's composition, with solid AlN favoured; a dose converts or removes nearly all of the main solid within reach, so the amounts may depend on that assumed depth; the co-reactant by itself, from the clean face, goes on depositing its own metal", "250 to 325 °C": "the cycles deposit an excess of the co-reactant's metal, off the film's composition, with solid AlN favoured; the co-reactant by itself, from the clean face, goes on depositing its own metal", "350 to 375 °C": "the cycles deposit an excess of the co-reactant's metal, off the film's composition, with solid AlN favoured; a dose converts or removes nearly all of the main solid within reach, so the amounts may depend on that assumed depth; the co-reactant by itself, from the clean face, goes on depositing its own metal", "400 to 650 °C": "unlimited growth, off the film's composition, with solid C favoured; a dose converts or removes nearly all of the main solid within reach, so the amounts may depend on that assumed depth; the co-reactant by itself, from the clean face, goes on depositing its own metal"}, "°C": [100, 150, 200, 250, 300, 350, 400], "Cu in a cycle": [2.1, 2.6, 3.4, 3.6, 2.8, 9.8, 76], "Al in a cycle": [0, 0, 1.4, 65, 1000, 12000, 92000], "Cu from the precursor alone, with no sink for its carbon": [0, 0, 0, 0.12, 0.11, 0.03, 0.097], "Cu from the precursor alone, if its residues can form solids, and its carbon graphite, with no barrier": [0, 0, 0, 0.12, 0.11, 0.03, 0.087], "atoms from Al(N(CH3)2)3 alone, in one dose after a long exposure of the clean face": [0, 0.042, 2.3, 69, 1200, 13000, 100000], "C left in broken ligands by its first dose": [0, 0, 0, 0, 1.2, 5.7, 4.4], "at_50_°C_where_the_cycles_give_no_growth": {"left_on_each_nm2": {"Me-amd*": 3.3, "AlH(Me-amd)*": 1.7, "Al(Me-amd)*": 0.3, "Al(N(CH3)2)3*": 0.18}}}, "optB88-vdW": {"outcomes": {"50 to 75 °C": "self-limited growth, off the film's composition", "100 °C": "self-limited growth, off the film's composition, with solid AlN favoured", "125 °C": "growth, with solid AlN favoured; a dose converts or removes nearly all of the main solid within reach, so the amounts may depend on that assumed depth; the co-reactant by itself, from the clean face, goes on depositing its own metal", "150 °C": "the cycles deposit an excess of the co-reactant's metal, off the film's composition, with solid AlN favoured; a dose converts or removes nearly all of the main solid within reach, so the amounts may depend on that assumed depth; the co-reactant by itself, from the clean face, goes on depositing its own metal", "175 to 200 °C": "the cycles deposit an excess of the co-reactant's metal, off the film's composition, with solid AlN favoured; the co-reactant by itself, from the clean face, goes on depositing its own metal", "225 °C": "unlimited growth, off the film's composition, with solid C favoured; the co-reactant by itself, from the clean face, goes on depositing its own metal", "250 to 275 °C": "the cycles deposit an excess of the co-reactant's metal, off the film's composition, with solid C favoured; the co-reactant by itself, from the clean face, goes on depositing its own metal", "300 °C": "the cycles deposit an excess of the co-reactant's metal, off the film's composition, with solid C favoured; a dose converts or removes nearly all of the main solid within reach, so the amounts may depend on that assumed depth; the co-reactant by itself, from the clean face, goes on depositing its own metal", "325 to 575 °C": "unlimited growth, off the film's composition, with solid C favoured; a dose converts or removes nearly all of the main solid within reach, so the amounts may depend on that assumed depth; the co-reactant by itself, from the clean face, goes on depositing its own metal", "600 °C": "the equations couldn't be integrated", "625 to 650 °C": "unlimited growth, off the film's composition, with solid C favoured; a dose converts or removes nearly all of the main solid within reach, so the amounts may depend on that assumed depth; the co-reactant by itself, from the clean face, goes on depositing its own metal"}, "°C": [100, 150, 200, 250, 300, 350, 400], "Cu in a cycle": [3.2, 5.1, 3.5, 2.9, 5.4, 110, 720], "Al in a cycle": [0.15, 41, 110, 3500, 67000, 820000, 3600000], "Cu from the precursor alone, with no sink for its carbon": [0, 0, 0.13, 0.022, 0.036, 0.38, 40], "Cu from the precursor alone, if its residues can form solids, and its carbon graphite, with no barrier": [0, 0, 0.13, 0.024, 0.038, 0.32, 43], "atoms from Al(N(CH3)2)3 alone, in one dose after a long exposure of the clean face": [0.57, 44, 210, 2100, 74000, 830000, 3600000], "still_changing_in_the_last_cycle": "175 to 200 °C", "C left in broken ligands by its first dose": [0, 0, 0.0064, 12, 9.3, 8.8, 8.4]}, "RPBE": {"outcomes": {"50 °C": "self-limited growth, off the film's composition", "75 °C": "growth, off the film's composition; a dose converts or removes nearly all of the main solid within reach, so the amounts may depend on that assumed depth; the co-reactant by itself, from the clean face, goes on depositing its own metal", "100 °C": "growth, off the film's composition, with solid AlN favoured; the co-reactant by itself, from the clean face, goes on depositing its own metal", "125 °C": "the cycles deposit an excess of the co-reactant's metal, off the film's composition, with solid Al4C3 favoured; the co-reactant by itself, from the clean face, goes on depositing its own metal", "150 to 250 °C": "the cycles deposit an excess of the co-reactant's metal, off the film's composition; the co-reactant by itself, from the clean face, goes on depositing its own metal", "275 °C": "unlimited growth, off the film's composition, with solid AlN favoured; the co-reactant by itself, from the clean face, goes on depositing its own metal", "300 to 325 °C": "unlimited growth, off the film's composition, with solid AlN favoured; a dose converts or removes nearly all of the main solid within reach, so the amounts may depend on that assumed depth; the co-reactant by itself, from the clean face, goes on depositing its own metal", "350 to 375 °C": "unlimited growth, off the film's composition, with solid C favoured; a dose converts or removes nearly all of the main solid within reach, so the amounts may depend on that assumed depth; the co-reactant by itself, from the clean face, goes on depositing its own metal", "400 to 525 °C": "unlimited growth, off the film's composition, with solid C favoured; the co-reactant by itself, from the clean face, goes on depositing its own metal", "550 °C": "unlimited growth, with solid C favoured; the co-reactant by itself, from the clean face, goes on depositing its own metal", "575 to 600 °C": "unlimited growth, off the film's composition, with solid C favoured; the co-reactant by itself, from the clean face, goes on depositing its own metal", "625 to 650 °C": "unlimited growth, off the film's composition, with solid C favoured"}, "°C": [100, 150, 200, 250, 300, 350, 400], "Cu in a cycle": [1.6, 3.5, 3.4, 3.4, 6.2, 39, 240], "Al in a cycle": [0.81, 840, 12000, 76000, 180000, 100000, 39000], "Cu from the precursor alone, with no sink for its carbon": [0, 0, 0, 0.64, 4.5, 28, 220], "Cu from the precursor alone, if its residues can form solids, and its carbon graphite, with no barrier": [0, 0, 0, 0.64, 4.5, 28, 220], "atoms from Al(N(CH3)2)3 alone, in one dose after a long exposure of the clean face": [20, 910, 12000, 76000, 180000, 100000, 39000], "C left in broken ligands by its first dose": [0, 0, 0, 0.0051, 0.027, 0, 0]}, "rev-vdW-DF2, if every adsorbate crowds every other": {"50 to 75 °C": "no growth of CuAl", "100 to 175 °C": "no growth of CuAl, with solid AlN favoured", "200 °C": "self-limited growth, with solid AlN favoured", "225 to 275 °C": "unlimited growth, with solid C favoured; the co-reactant by itself, from the clean face, goes on depositing its own metal", "300 to 500 °C": "unlimited growth, off the film's composition, with solid C favoured; a dose converts or removes nearly all of the main solid within reach, so the amounts may depend on that assumed depth; the co-reactant by itself, from the clean face, goes on depositing its own metal", "525 to 650 °C": "unlimited growth, off the film's composition, with solid C favoured; the co-reactant by itself, from the clean face, goes on depositing its own metal"}}, "one_simulated_cycle": {"about": "Cycle 93 of rev-vdW-DF2's simulation at 75 °C, on each nm². Only the largest amounts are given.", "doses": [{"dose": "[Cu(Me-amd)]2", "gases_given_off_less_taken_up": {"[Cu(Me-amd)]2(g)": -1.2, "H2(g)": 0.84, "Al(N(CH3)2)2(Me-amd)(g)": 0.63}, "left_after_its_purge": {"Cu*": 8.1, "Me-amd*": 3.1, "Al(N(CH3)2)2(Me-amd)*": 1.5}, "change_in_solids": {"Cu(s)": 2.5}}, {"dose": "Al(N(CH3)2)3", "gases_given_off_less_taken_up": {"CH3NCH2(g)": 2.5, "Al(N(CH3)2)2(Me-amd)(g)": 1.8, "[Al(N(CH3)2)3]2(g)": -1.2, "H2(g)": 0.47}, "left_after_its_purge": {"Cu*": 8.1, "Me-amd*": 2.8, "AlH(N(CH3)2)2*": 1.5, "Al(N(CH3)2)2*": 0.63, "H*": 0.061}, "change_in_solids": {"Cu(s)": -0.021}}, {"dose": "H2", "gases_given_off_less_taken_up": {"H2(g)": -0.074, "CH3NCH2(g)": 0.0051, "Al(N(CH3)2)2(Me-amd)(g)": 0.0051}, "left_after_its_purge": {"Cu*": 8.1, "Me-amd*": 2.8, "AlH(N(CH3)2)2*": 1.6, "Al(N(CH3)2)2*": 0.49, "H*": 0.087}, "change_in_solids": {}}]}, "simulated_window_up_to_400_°C": {"rev-vdW-DF2": "none", "r²SCAN+rVV10": "none", "optB88-vdW": "none", "RPBE": "none", "agreement": "No functional has one.", "rev-vdW-DF2, if every adsorbate crowds every other": "none", "self-limited growth, without the window's other conditions": {"rev-vdW-DF2": "50 to 100 °C", "r²SCAN+rVV10": "75 to 175 °C", "optB88-vdW": "50 to 100 °C", "RPBE": "50 °C"}}}